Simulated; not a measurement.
{"formula": "CaMg30NiO32", "space_group": "P4/mmm", "property": "orbital make-up of the electronic states", "method": {"name": "r²SCAN+U (U = 2.4 eV on Ni), with Löwdin's projections of the states", "program": "our DFT code", "known_error": "In our tests on eleven compounds of Cr to Ni, VASP's U, which acts on other orbitals than our DFT code's, gave the d states 1 to 9 points more of the valence edge, in one made the lowest empty state another band's, and moved the d states' centre up by up to 0.4 eV and the anion's p down by up to 0.6 in the five where those were compared, while another choice of orbitals often changes a share by 10 to 60% of itself."}, "notes": ["Our DFT code projects the states on free atoms' orbitals, made orthogonal by Löwdin's method, and our own script averages over energy, so counts and shares are approximate.", "A shell's centre is the mean energy of the middle 80% of its filled states, over all its element's atoms, and its marks are the means around their 10% and 90% points. Its count includes its share of the bonds, so a formally empty shell has one too.", "What a shell has below the lowest energy that is counted, as in the 2s bands of N, O and F, is left out, so its count can be short.", "Energies are from the valence-band top, and states are counted down to −12 eV. A shell may have gaps between its marks, so its centre is a mean and needn't be a level. Weight in a distant band can pull a mark far out, and the centre too.", "The U lowers the filled states of the shell that it acts on and raises the empty ones, so these figures depend on its size.", "The shares of the highest filled and the lowest empty state are means over any states that are degenerate with them. Those within 0.3 eV can differ, since a flatter band nearby can outweigh that state.", "The rest of the states lies in shells that aren't named, such as most elements' outer s, or in no orbital, as between the atoms. Most metals' empty p shells aren't projected on, so their neighbours' counts and shares take in part of that weight.", "The empty d shell of Ca is projected on for the shares, and not for the counts.", "The d shell of Ca is wide enough to take in part of the neighbours' states, so its weight in the filled states can be too high.", "The remaining notes are on the crystal's structure and ground state.", "In our tests on oxides of divalent Mn or Ni, the gap in r²SCAN with a U was mostly too narrow, by up to 1.8 eV.", "r²SCAN+U can choose the wrong magnetic order, or give one to a crystal that really has none."], "caution": "The crystal's structure or ground state is in some doubt; see the notes after the results.", "structure": {"cell": {"a": 8.455, "c": 8.451}, "sites": [["Ca", "1a", 0, 0, 0], ["Mg", "1c", 0.5, 0.5, 0], ["Mg", "1d", 0.5, 0.5, 0.5], ["Mg", "2e", 0, 0.5, 0.5], ["Mg", "2f", 0, 0.5, 0], ["Mg", "4j", 0.2529, 0.2529, 0], ["Mg", "4k", 0.2497, 0.2497, 0.5], ["Mg", "8s", 0.2527, 0, 0.2534], ["Mg", "8t", 0.2502, 0.5, 0.2505], ["Ni", "1b", 0, 0, 0.5], ["O", "2g", 0, 0, 0.2615], ["O", "2h", 0.5, 0.5, 0.2506], ["O", "4i", 0, 0.5, 0.2523], ["O", "4l", 0.2625, 0, 0], ["O", "4m", 0.2534, 0, 0.5], ["O", "4n", 0.2522, 0.5, 0], ["O", "4o", 0.2504, 0.5, 0.5], ["O", "8r", 0.2497, 0.2497, 0.2501]], "relaxed_in": "r²SCAN+U (U = 2.4 eV on Ni)", "starting_structure": "a calculated one from the Materials Project"}, "values": {"filled_shells": {"Ni 3d": {"electrons_per_atom": 8.2, "centre_eV": -2.69, "lower_mark_eV": -5.2, "upper_mark_eV": -0.8}, "O 2p": {"electrons_per_atom": 5.5, "centre_eV": -2.64, "lower_mark_eV": -4.6, "upper_mark_eV": -1.3}}, "shares_within_0.3_eV_of_the_valence_band_top_percent": {"O 2p": 70, "Ni 3d": 25, "Ca 3d": 1, "the rest": 4}, "shares_within_0.3_eV_of_the_conduction_band_bottom_percent": {"Ni 3d": 83, "O 2p": 12, "the rest": 4}, "shares_of_the_highest_filled_state_percent": {"O 2p": 72, "Ni 3d": 25, "the rest": 3}, "shares_of_the_lowest_empty_state_percent": {"Ni 3d": 85, "O 2p": 11, "the rest": 4}, "other_spins_edge_below_the_valence_band_top_eV": 0.83, "other_spins_edge_above_the_conduction_band_bottom_eV": 0.7, "top_and_bottom_have_opposite_spins": true}, "ground_state": {"method": "r²SCAN+U", "program": "our DFT code", "energy_above_hull_meV_per_atom": 17, "magnetic_order": "ferromagnetic", "kind_of_order_is_decided_in_this_method": false}, "notes_on_the_results": {"notes": ["The remaining notes are on the crystal's structure and ground state.", "The magnetic order is undecided, since the lowest states are too close to rank with confidence. The spins lie 8.5 Å or more apart and hardly couple, so they would be paramagnetic at all but the lowest temperatures.", "The gap depends on the order: in r²SCAN+U and on the same k-points, another state, with opposed spins and no net moment, has a gap that is 0.18 eV wider."]}, "run_times": {"this_property": ["Our DFT code, r²SCAN+U single point with density of states, 2 runs (64 atoms, 3×3×3 k-mesh, 7×7×7 k-mesh for the density of states, spin-polarised): 2.0 to 2.1 min each on 16 vCPUs (AMD EPYC).", "Of these, the runs added for the analysis of the shells (methods run: r²SCAN+U) used 34 vCPU-minutes.", "Of these, the runs added for the analysis of the band edges (methods run: r²SCAN+U) used 31 vCPU-minutes.", "A calculation may also rest on runs that weren't added for it."]}}